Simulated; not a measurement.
{"formula": "CeEuAgTe2Se", "space_group": "Cmcm", "property": "refractive index and optical absorption", "method": {"name": "r²SCAN+rVV10 by independent particles, moved to HSE06's gap, without excitons, local fields, phonons or spin–orbit coupling", "program": "dft", "known_error": "In our test on PbTe, whose gap spin–orbit coupling nearly closes, this method falsely made it a solar cell of 28% efficiency."}, "notes": ["Spin–orbit coupling, which is left out, splits a partly filled f shell, and may change the gap and this spectrum markedly.", "The onsets share the error of HSE06's gap. In our tests on three rock-salt chalcogenides of divalent europium, HSE06's gap was 1 to 1.5 eV narrower than the measured one, and we have no test on its other compounds.", "Coordinates of k are in the reciprocal axes of the conventional cell.", "The remaining notes are on the crystal's structure and ground state.", "r²SCAN leaves the 4f electron of trivalent Ce at the Fermi level, which can make an insulator a metal. A partly filled 4f shell has several states in r²SCAN, and a calculation can end in one that is up to 0.1 eV per atom above the lowest. r²SCAN can make the volume of a compound of divalent Eu 5% too small.", "r²SCAN puts europium's filled 4f states too high, so the real gap may be much wider than r²SCAN's.", "r²SCAN+rVV10 can choose the wrong magnetic order, or give one to a crystal that really has none."], "caution": "The crystal's structure or ground state is in some doubt; see the notes after the results.", "values": {"refractive_index_at_long_wavelengths": 2.83, "electronic_permittivity": 7.99, "refractive_index_at_589_nm": 2.66, "birefringence_at_long_wavelengths": 0.136, "birefringence_at_589_nm": 0.006, "abbe_number": null, "onset_of_direct_absorption_at_1_per_μm_eV": 1.57, "onset_above_band_gap_eV": 0.25, "onset_of_direct_absorption_at_10_per_μm_eV": 1.82, "direct_absorption_at_589_nm_per_μm": 7.9, "efficiency_of_an_ideal_solar_cell_0.5_μm_thick_by_direct_absorption_percent": 24.7}, "structure": {"cell": {"a": 4.408, "b": 14.422, "c": 11.001}, "sites": [["Ag", "4c", 0, 0.4787, 0.25], ["Ce", "4a", 0, 0, 0], ["Eu", "4c", 0, 0.7366, 0.25], ["Te", "8f", 0, 0.348, 0.0646], ["Se", "4c", 0, 0.0862, 0.25]], "relaxed_in": "r²SCAN+rVV10", "starting_structure": "a calculated one from the Open Quantum Materials Database"}, "ground_state": {"method": "r²SCAN+rVV10", "program": "dft", "energy_above_hull_meV_per_atom": 30, "magnetic_order": "ferromagnetic", "kind_of_order_is_decided_in_this_method": false}, "notes_on_the_results": {"notes": ["Spin–orbit coupling may take much of r²SCAN+rVV10's gap, so this spectrum, which lacks it, may be far from the real one.", "Every transition is moved up by 1.20 eV, which makes the least direct gap 1.57 eV, as in HSE06. The band gap in HSE06 is 1.33 eV, and without phonons nothing is absorbed between the two.", "The transition across r²SCAN+rVV10's least direct gap, at the zone-boundary point k = (0, 1, 0), is weak: its Kane energy 2|p|²/m is 0.15 eV, as a mean over polarisations (0.11 along a, 0.26 along b and 0.07 along c). That is summed over the 12 transitions within about 0.03 eV of the lowest. The first transition at that point whose mean Kane energy is 1 eV or more lies 2.21 eV higher.", "The polarisations' onsets lie close together: their spread, from where one reaches 1 per μm to where all do, is 0.03 eV.", "Up to 9 eV, the mean ε₂, smoothed by 0.1 eV, has peaks of 3.9 at 1.9 eV and 11 at 4.9 eV.", "Light of 589 nm lies above the direct gap, so the index there is the real part of a complex one, which we haven't tested and which can change fast with the wavelength. The mean index doesn't rise from 656 nm to 486, where it is 3.11 and 2.95, so it has no Abbe number.", "The mean indices, the absorption, its onsets and the efficiency are from n and k averaged over the three principal polarisations, whose permittivities are the eigenvalues of the complex tensor. The electronic permittivity is the mean of those eigenvalues in the static limit, and so needn't be the mean index squared. At 589 nm the three polarisations have indices of 2.66, 2.66 and 2.66, and coefficients 4πk/λ of 5.9, 12 and 5.9 per μm. Where the polarisations differ much, a real film or powder can be far from their mean, depending on its grains' size and orientation.", "Sunlight (AM1.5G) offers 35.3 mA/cm² above the band gap of 1.33 eV, of which a film 500 nm thick on a mirror, with no reflection at its front, absorbs 26.2 by direct transitions. With only the radiative loss of a perfect absorber with that gap, a film's efficiency would be 24.7%. That is as uncertain as the absorption near the edge.", "The shift exceeds the gap that it corrects, so the strength of the absorption near the edge is uncertain. Where that absorption is strong, the index is uncertain too, even at long wavelengths. A first run for the spectrum, which isn't listed, settled in another electronic state. It was repeated from the ground state's saved density, and its time includes finding that density again. That density is from an SCF without the optical output, with a smearing of 0.05 eV, starting moments of up to 6.87 μB (the ground state's reach 6.87) and the setting mixing: {negative_modes: turned}. The listed iterations are the optical run's alone. In a magnet one shift for all transitions is crude, and those within an ion's own shell, which colour many such crystals, are missing. If p, d or f levels of Te form a band edge, spin–orbit coupling mixes them, which can brighten a weak or forbidden transition, though not one that parity forbids. r²SCAN+rVV10 misplaces the f levels of Ce and Eu, so the transitions from or to them are unreliable.", "The remaining notes are on the crystal's structure and ground state.", "The magnetic order is undecided, since the states that were compared may fill their orbitals differently."]}, "run_times": {"this_property": ["HSE06 single point with band energies (12 atoms, 24 k-points, bands at 5 k-points, spin-polarised): 12 min on 16 vCPUs (Intel Xeon).", "r²SCAN+rVV10 single point with independent-particle optics, 2 runs (12 atoms, 120 k-points, spin-polarised): 2.4 min (1 k-point for the optics, 64 empty bands) and 36 min (110 empty bands, k·p interpolation between the k-points) on 16 vCPUs (Intel Xeon).", "Together these used 14 vCPU-hours."]}}